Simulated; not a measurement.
{"formula": "TlB3O5", "space_group": "P2_12_12_1", "property": "band gap", "method": {"name": "HSE06, without phonons or spin–orbit coupling, but for the values that name the coupling", "program": "dft", "known_error": "In our tests on 56 compounds of Tl, Pb or Bi, HSE06 without spin–orbit coupling missed the measured gap by 0.5 eV on average, and was usually too wide."}, "notes": ["HSE06's band edges were sought on its k-mesh, at points where the ground state's bands lie at or near their edges, and where its own levels pointed to a narrower gap. So a place that symmetry doesn't fix is usually taken from those bands, and is only rough.", "The change that spin–orbit coupling makes to the gap is from HSE06 made self-consistent with it.", "In our tests on 16 gaps under 4 eV, HSE06 with the coupling was 0.2 eV narrower than measured on average, and it can be 1 eV narrower in an ionic crystal.", "Coordinates of k are in the reciprocal axes of the conventional cell."], "structure": {"cell": {"a": 5.221, "b": 8.268, "c": 10.252}, "sites": [["Tl", "4a", 0.0317, 0.23, 0.3693], ["B", "4a", 0.0398, 0.9328, 0.6916], ["B", "4a", 0.1014, 0.1485, 0.8541], ["B", "4a", 0.195, 0.6163, 0.4581], ["O", "4a", 0.0513, 0.5519, 0.5545], ["O", "4a", 0.0642, 0.7712, 0.7104], ["O", "4a", 0.1472, 0.493, 0.891], ["O", "4a", 0.1834, 0.7733, 0.4195], ["O", "4a", 0.2026, 0.0361, 0.7554]], "relaxed_in": "r²SCAN", "starting_structure": "a measured one from the Crystallography Open Database"}, "values": {"band_gap_eV": 5.3, "gap_type": "indirect", "valence_top_at": "Γ", "conduction_bottom_at": "near k = (0.4, 0, 0)", "least_direct_gap_eV": 5.58, "least_direct_gap_at": "near k = (0, 0.33, 0)", "band_gap_with_spin_orbit_eV": 5.0, "least_direct_gap_with_spin_orbit_eV": 5.2}, "ground_state": {"method": "r²SCAN", "program": "dft", "energy_above_hull_meV_per_atom": 0, "band_gap_eV": 4.58, "band_gap_with_spin_orbit_eV": 4.26, "magnetic_order": "none"}, "run_times": {"this_property": ["HSE06 single point with band energies, 2 runs (36 atoms): 29 s (8 k-points, bands at 3 k-points) and 53 s (18 k-points, bands at 8 k-points) on 16 vCPUs (AMD EPYC).", "HSE06+SOC single point with band energies (36 atoms, 8 k-points, bands at 3 k-points): 2.2 min on 32 vCPUs (AMD EPYC).", "Together these used 91 vCPU-minutes."]}}